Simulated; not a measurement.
{"formula": "PbSe", "space_group": "Fm-3m", "property": "phonon-limited carrier mobility", "of": {"carriers": "electrons"}, "method": {"name": "Iterated Boltzmann equation with all phonons and electron–phonon matrix elements in PBEsol at the structure given, dipoles and quadrupoles included, on bands that our own script fitted to HSE06's, with spin–orbit coupling in the bands but not in the permittivities", "program": "ABINIT 10.8.3, and our DFT code for HSE06's bands", "known_error": "It leaves out defects, dopants and two-phonon scattering, and in our tests on ten mobilities it gave 0.7 to 3.2 times the measured value, and typically 1.7 times."}, "notes": ["Spin–orbit coupling, which the permittivities lack, can bring the bands' edges up to about 1 eV closer with so heavy an element, so the electronic permittivity may be too low.", "The remaining notes are on the crystal's structure and ground state.", "Without spin–orbit coupling, the gap in r²SCAN+rVV10 of a compound of Pb, Bi or Po can be far wider than the real one, as it is in PbTe and Bi₂Te₃.", "With spin–orbit coupling a gap in r²SCAN+rVV10 is usually too narrow, so it needn't be nearer the real one than the gap without."], "caution": "Some of these results are doubtful; see the notes after them.", "values": {"drift_mobility_300K_cm2_per_V_s": 1600, "weighted_mobility_300K_cm2_per_V_s": 190, "diffusion_coefficient_300K_cm2_per_s": 41, "momentum_relaxation_time_300K_fs": 83, "acoustic_branches_share_of_resistance_to_nearest_5_percent": null, "conductivity_mass_300K_in_electron_masses": 0.092, "density_of_states_mass_of_all_valleys_300K_in_electron_masses": 0.25, "effective_density_of_states_300K_1e19_per_cm3": 0.31, "modelled_seebeck_coefficient_at_1e18_per_cm3_300K_microvolt_per_K": -310, "modelled_highest_power_factor_300K_microwatt_per_cm_K2": 44, "electronic_permittivity": 21.6, "static_permittivity": 185.3, "highest_phonon_energy_meV": 18}, "structure": {"cell": {"a": 6.139}, "sites": [["Pb", "4a", 0, 0, 0], ["Se", "4b", 0.5, 0.5, 0.5]], "relaxed_in": "r²SCAN+rVV10", "starting_structure": "a calculated one from the Materials Project"}, "measured": ["The measured electron mass is 0.04 ± 0.008 mₑ, the transverse mass, at 4 K (quoted by Egerton, thesis, 1968).", "The measured static permittivity is 210 (quoted by Weerdenburg et al., The Journal of Physical Chemistry C, 2024).", "The measured electronic permittivity is 23, from the refractive index (quoted by Egerton, thesis, 1968).", "The measured electron mobility is 1000 cm²/(V s), at 295 K, by the Hall effect, on a single crystal (quoted by Egerton, thesis, 1968).", "A static permittivity can change greatly with temperature where a phonon is soft.", "Defects scatter too, so a real sample's value tends to lie below a perfect crystal's."], "ground_state": {"method": "r²SCAN+rVV10", "program": "our DFT code", "energy_above_hull_meV_per_atom": 0, "magnetic_order": "none"}, "notes_on_the_results": {"notes": ["The mobility isn't shown to be converged with the carriers' mesh of wavevectors.", "HSE06's gap is hardly wider than PBEsol's, or is narrower, as it can be where PBEsol inverts the bands. The scattering would then be that of the wrong states, so the values are doubtful.", "The electrons lie in four valleys at L.", "The acoustic phonons (the three lowest branches) cause about 5% of the resistance, as found by a run with them alone.", "The permittivities are PBEsol's, with nearly its own gap. 1/ε∞ − 1/ε₀, together with the polar phonons' energy, sets how strongly those of long wavelength scatter. At shorter wavelengths the scattering keeps more of PBEsol's own screening.", "The Seebeck coefficient and the power factor are from a model with these carriers alone, in which the conductivity is a power of the energy, fitted to the Boltzmann equation's solution. The power factor is the highest within the doping that the model covers, at about 9 × 10¹⁸ per cm³. The power factor is still rising there, but the model covers no higher doping. The model leaves out scattering by dopants, screening by their carriers, and phonon drag. In our tests on 19 samples of seven crystals, within the doping that it covers, it gave 0.3 to 1.4 times the measured Seebeck coefficients, and typically 0.8 times. It gave 1.2 to 6 times four measured power factors. With a third as many wavevectors the power factor is 14% lower. On that mesh the mobility changes the other way, so the difference comes from the model's fitted exponent or the density-of-states mass.", "With PBEsol's own bands (conductivity mass 0.26 mₑ) and electronic permittivity (21.7), the mobility would be about 0.19 times as high. With a third as many wavevectors for the carriers, the mobility is 36% higher, so the value isn't converged. That coarser mesh, or one like it, gave the acoustic phonons' share and the values on PBEsol's own bands, which may be far off, so the share isn't among the values.", "So large a static permittivity rests on soft harmonic phonons, in a functional that didn't relax the structure, and may be far off. Seven such crystals got 0.5 to 4.7 times their measured values, and typically 1.2 times.", "The remaining notes are on the crystal's structure and ground state.", "The crystal's relaxation began in space group Pnma with 8 atoms in the primitive cell, and ended within 0.03 Å of the higher symmetry of space group Fm-3m.", "An estimate puts this formula's other structure higher. It rests on a stored DFT result in our DFT code's r²SCAN+rVV10."]}, "run_times": {"this_property": ["ABINIT, PBEsol search for band valleys with its ground state (2 atoms, bands with spin–orbit coupling): 79 s on 32 vCPUs (AMD EPYC).", "ABINIT, PBEsol DFPT electron–phonon coupling with its ground state and iterative Boltzmann mobilities (2 atoms, 4×4×4 q-mesh, k-meshes up to 106×106×106 near the band edge, bands with spin–orbit coupling): 20 min on 32 vCPUs (Intel Xeon)."]}}